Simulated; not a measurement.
{"series": "A free film of antipolar orthorhombic (Pbca) HfO2 with (210) faces, 8 layers of cations thick, at its crystal's own lattice, with both faces ended alike", "what_changes": "the ending", "about": "These values are gathered from the members' own records, and the series may have further members that aren't given here. A pair of members is compared in the methods that have both. The methods disagree on it if two put it in opposite orders, each by more than any stated margin, and it's otherwise too close to tell if one is within that margin. Signs are counted likewise. A percentage is null where the mean size is within the margin. Agreement between methods doesn't show that they're right.", "quantities": [{"quantity": "the film's gap, in eV", "methods_and_checks": [{"for": ["bare"], "about": "Single points, in VASP unless another code is named, on r²SCAN+rVV10 structures that the learned potential PET-MAD searched, at 0 K with static nuclei. One-shot HSE06 is HSE06's energy and levels on r²SCAN+rVV10's orbitals, without self-consistency. The crystals' ionisation energies in HSE06, one-shot or self-consistent, against 9 from photoemission on oxides and GaN: 7% off on average (our mark is 10%), and 3 are too large in size; the changes between them are 71% off (mark 50%), and 24 of 27 go the right way. This missed our marks. A search with twice the effort, from another seed, found a lower form, by over 0.02 J/m², in 0 of 40 bare films that keep their phase. The largest gain was 0.00 J/m², or 0% of their mean surface energy. The records give the forms so found, but a film with no such start may have missed as much. One-shot gaps are wider than self-consistent ones by 10% in TiO2, 32% in CeO2, and within 5% of them in our other compounds that had both."}, {"for": ["3 × (H2O taken up) on each face", "6 × (H2O taken up) on each face"], "about": "Single points, in VASP unless another code is named, on r²SCAN+rVV10 structures that the learned potential PET-MAD searched, at 0 K with static nuclei. One-shot HSE06 is HSE06's energy and levels on r²SCAN+rVV10's orbitals, without self-consistency. The crystals' ionisation energies in HSE06, one-shot or self-consistent, against 9 from photoemission on oxides and GaN: 7% off on average (our mark is 10%), and 3 are too large in size; the changes between them are 71% off (mark 50%), and 24 of 27 go the right way. This missed our marks. A search with twice the effort, from another seed, found a lower form, by over 0.02 J/m², in 3 of 34 films with an ending or moved ions that keep their phase. The largest gain was 0.09 J/m², or 8% of their mean surface energy. The records give the forms so found, but a film with no such start may have missed as much. With hydrogen on the faces, the levels depend on which of several nearly tied arrangements is lowest. In 33 of our first 94 watered films with several forms, those within 0.1 eV of each other differed by over 0.5 eV in the vacuum's step, and by up to 1.9 eV, or 30% of an ionisation energy. One-shot gaps are wider than self-consistent ones by 10% in TiO2, 32% in CeO2, and within 5% of them in our other compounds that had both."}], "members": [{"member": "bare", "r²SCAN+rVV10": 4.27, "one-shot HSE06": 5.25}, {"member": "3 × (H2O taken up) on each face", "r²SCAN+rVV10": 4.51, "one-shot HSE06": 5.76}, {"member": "6 × (H2O taken up) on each face", "r²SCAN+rVV10": 4.98, "one-shot HSE06": 6.25}], "agreement": {"margin": 0.05, "one-shot HSE06 against r²SCAN+rVV10": {"on_each_member's_sign": {"agree": 3, "disagree": 0}, "on_each_pair's_order": {"agree": 3, "disagree": 0}, "mean_difference": 1.17, "mean_absolute_difference_as_percent_of_the_mean_size": 25.4, "mean_absolute_difference_in_changes_between_members_as_percent_of_their_mean_size": 40.8}}}, {"quantity": "the crystal's ionisation energy through the film's faces, as their mean, in eV", "methods_and_checks": [{"for": ["bare"], "about": "Single points, in VASP unless another code is named, on r²SCAN+rVV10 structures that the learned potential PET-MAD searched, at 0 K with static nuclei. One-shot HSE06 is HSE06's energy and levels on r²SCAN+rVV10's orbitals, without self-consistency. The crystals' ionisation energies in HSE06, one-shot or self-consistent, against 9 from photoemission on oxides and GaN: 7% off on average (our mark is 10%), and 3 are too large in size; the changes between them are 71% off (mark 50%), and 24 of 27 go the right way. This missed our marks. A search with twice the effort, from another seed, found a lower form, by over 0.02 J/m², in 0 of 40 bare films that keep their phase. The largest gain was 0.00 J/m², or 0% of their mean surface energy. The records give the forms so found, but a film with no such start may have missed as much. One-shot gaps are wider than self-consistent ones by 10% in TiO2, 32% in CeO2, and within 5% of them in our other compounds that had both."}, {"for": ["3 × (H2O taken up) on each face", "6 × (H2O taken up) on each face"], "about": "Single points, in VASP unless another code is named, on r²SCAN+rVV10 structures that the learned potential PET-MAD searched, at 0 K with static nuclei. One-shot HSE06 is HSE06's energy and levels on r²SCAN+rVV10's orbitals, without self-consistency. The crystals' ionisation energies in HSE06, one-shot or self-consistent, against 9 from photoemission on oxides and GaN: 7% off on average (our mark is 10%), and 3 are too large in size; the changes between them are 71% off (mark 50%), and 24 of 27 go the right way. This missed our marks. A search with twice the effort, from another seed, found a lower form, by over 0.02 J/m², in 3 of 34 films with an ending or moved ions that keep their phase. The largest gain was 0.09 J/m², or 8% of their mean surface energy. The records give the forms so found, but a film with no such start may have missed as much. With hydrogen on the faces, the levels depend on which of several nearly tied arrangements is lowest. In 33 of our first 94 watered films with several forms, those within 0.1 eV of each other differed by over 0.5 eV in the vacuum's step, and by up to 1.9 eV, or 30% of an ionisation energy. One-shot gaps are wider than self-consistent ones by 10% in TiO2, 32% in CeO2, and within 5% of them in our other compounds that had both."}], "members": [{"member": "bare", "r²SCAN+rVV10": 6.39, "one-shot HSE06": 7.15}, {"member": "3 × (H2O taken up) on each face", "r²SCAN+rVV10": 6.76, "one-shot HSE06": 7.51}, {"member": "6 × (H2O taken up) on each face", "r²SCAN+rVV10": 6.38, "one-shot HSE06": 7.14}], "agreement": {"margin": 0.05, "one-shot HSE06 against r²SCAN+rVV10": {"on_each_member's_sign": {"agree": 3, "disagree": 0}, "on_each_pair's_order": {"agree": 2, "disagree": 0, "too_close_to_tell": 1}, "mean_difference": 0.757, "mean_absolute_difference_as_percent_of_the_mean_size": 11.6, "mean_absolute_difference_in_changes_between_members_as_percent_of_their_mean_size": 2.6}}}, {"quantity": "the mean surface stress, in N/m", "methods_and_checks": [{"for": ["bare"], "about": "Single points, in VASP unless another code is named, on r²SCAN+rVV10 structures that the learned potential PET-MAD searched, at 0 K with static nuclei. One-shot HSE06 is HSE06's energy and levels on r²SCAN+rVV10's orbitals, without self-consistency. It hasn't been checked against measurements. A search with twice the effort, from another seed, found a lower form, by over 0.02 J/m², in 0 of 40 bare films that keep their phase. The largest gain was 0.00 J/m², or 0% of their mean surface energy. The records give the forms so found, but a film with no such start may have missed as much."}, {"for": ["3 × (H2O taken up) on each face", "6 × (H2O taken up) on each face"], "about": "Single points, in VASP unless another code is named, on r²SCAN+rVV10 structures that the learned potential PET-MAD searched, at 0 K with static nuclei. One-shot HSE06 is HSE06's energy and levels on r²SCAN+rVV10's orbitals, without self-consistency. It hasn't been checked against measurements. A search with twice the effort, from another seed, found a lower form, by over 0.02 J/m², in 3 of 34 films with an ending or moved ions that keep their phase. The largest gain was 0.09 J/m², or 8% of their mean surface energy. The records give the forms so found, but a film with no such start may have missed as much."}], "members": [{"member": "bare", "r²SCAN+rVV10": -1.05}, {"member": "3 × (H2O taken up) on each face", "r²SCAN+rVV10": -0.41}, {"member": "6 × (H2O taken up) on each face", "r²SCAN+rVV10": -0.26}]}, {"quantity": "the mean surface energy of its two faces, against free H2O at 0 K, in J/m²", "methods_and_checks": ["Single points, in VASP unless another code is named, on r²SCAN+rVV10 structures that the learned potential PET-MAD searched, at 0 K with static nuclei. One-shot HSE06 is HSE06's energy and levels on r²SCAN+rVV10's orbitals, without self-consistency. r²SCAN+rVV10's adsorption energies of water, with no vibrations, against 10 heats measured on oxides' powders: 39% off on average (our mark is 25%), and 10 are too large in size; the changes between them are 59% off (mark 50%), and 26 of 33 go the right way. This missed our marks. r²SCAN+rVV10's adsorption energies of water and ammonia, with no vibrations, against 6 from thermal desorption off single faces of TiO2 and MgO: 24% off on average (our mark is 25%), and 5 are too large in size; the changes between them are 40% off (mark 50%), and 6 of 6 go the right way. This met our marks. r²SCAN+rVV10's surface energies with water, against 7 measured on powders: 62% off on average (our mark is 25%), and 0 are too large in size; the changes between them are 92% off (mark 50%), and 13 of 17 go the right way. This missed our marks. A search with twice the effort, from another seed, found a lower form, by over 0.02 J/m², in 3 of 34 films with an ending or moved ions that keep their phase. The largest gain was 0.09 J/m², or 8% of their mean surface energy. The records give the forms so found, but a film with no such start may have missed as much."], "members": [{"member": "3 × (H2O taken up) on each face", "r²SCAN+rVV10": 0.685, "r²SCAN": 0.513, "PBEsol": 0.475, "LDA": 0.467, "one-shot HSE06": 0.466}, {"member": "6 × (H2O taken up) on each face", "r²SCAN+rVV10": -0.287, "r²SCAN": -0.341, "PBEsol": -0.404, "LDA": -0.724, "one-shot HSE06": -0.229}], "agreement": {"margin": 0.02, "all methods": {"on_each_member's_sign": {"agree": 2, "disagree": 0}, "on_each_pair's_order": {"agree": 1, "disagree": 0}}, "r²SCAN against r²SCAN+rVV10": {"on_each_member's_sign": {"agree": 2, "disagree": 0}, "on_each_pair's_order": {"agree": 1, "disagree": 0}, "mean_difference": -0.113, "mean_absolute_difference_as_percent_of_the_mean_size": 23.3, "mean_absolute_difference_in_changes_between_members_as_percent_of_their_mean_size": 12.1}, "PBEsol against r²SCAN+rVV10": {"on_each_member's_sign": {"agree": 2, "disagree": 0}, "on_each_pair's_order": {"agree": 1, "disagree": 0}, "mean_difference": -0.164, "mean_absolute_difference_as_percent_of_the_mean_size": 33.6, "mean_absolute_difference_in_changes_between_members_as_percent_of_their_mean_size": 9.6}, "LDA against r²SCAN+rVV10": {"on_each_member's_sign": {"agree": 2, "disagree": 0}, "on_each_pair's_order": {"agree": 1, "disagree": 0}, "mean_difference": -0.328, "mean_absolute_difference_as_percent_of_the_mean_size": 67.4, "mean_absolute_difference_in_changes_between_members_as_percent_of_their_mean_size": 22.5}, "one-shot HSE06 against r²SCAN+rVV10": {"on_each_member's_sign": {"agree": 2, "disagree": 0}, "on_each_pair's_order": {"agree": 1, "disagree": 0}, "mean_difference": -0.0805, "mean_absolute_difference_as_percent_of_the_mean_size": 28.5, "mean_absolute_difference_in_changes_between_members_as_percent_of_their_mean_size": 28.5}}}, {"quantity": "the film's energy over the compound's usual crystal, against free H2O at 0 K, in meV per cation", "methods_and_checks": ["Single points, in VASP unless another code is named, on r²SCAN+rVV10 structures that the learned potential PET-MAD searched, at 0 K with static nuclei. One-shot HSE06 is HSE06's energy and levels on r²SCAN+rVV10's orbitals, without self-consistency. r²SCAN+rVV10's adsorption energies of water, with no vibrations, against 10 heats measured on oxides' powders: 39% off on average (our mark is 25%), and 10 are too large in size; the changes between them are 59% off (mark 50%), and 26 of 33 go the right way. This missed our marks. r²SCAN+rVV10's adsorption energies of water and ammonia, with no vibrations, against 6 from thermal desorption off single faces of TiO2 and MgO: 24% off on average (our mark is 25%), and 5 are too large in size; the changes between them are 40% off (mark 50%), and 6 of 6 go the right way. This met our marks. r²SCAN+rVV10's surface energies with water, against 7 measured on powders: 62% off on average (our mark is 25%), and 0 are too large in size; the changes between them are 92% off (mark 50%), and 13 of 17 go the right way. This missed our marks. A search with twice the effort, from another seed, found a lower form, by over 0.02 J/m², in 3 of 34 films with an ending or moved ions that keep their phase. The largest gain was 0.09 J/m², or 8% of their mean surface energy. The records give the forms so found, but a film with no such start may have missed as much."], "members": [{"member": "3 × (H2O taken up) on each face", "r²SCAN+rVV10": 218.3, "r²SCAN": 189.7, "PBEsol": 177.2, "LDA": 161.4, "one-shot HSE06": 189.3}, {"member": "6 × (H2O taken up) on each face", "r²SCAN+rVV10": -57.5, "r²SCAN": -52.8, "PBEsol": -72.4, "LDA": -176.6, "one-shot HSE06": -8.1}], "agreement": {"margin": 3.0, "all methods": {"on_each_member's_sign": {"agree": 2, "disagree": 0}, "on_each_pair's_order": {"agree": 1, "disagree": 0}}, "r²SCAN against r²SCAN+rVV10": {"on_each_member's_sign": {"agree": 2, "disagree": 0}, "on_each_pair's_order": {"agree": 1, "disagree": 0}, "mean_difference": -12.0, "mean_absolute_difference_as_percent_of_the_mean_size": 12.1, "mean_absolute_difference_in_changes_between_members_as_percent_of_their_mean_size": 12.1}, "PBEsol against r²SCAN+rVV10": {"on_each_member's_sign": {"agree": 2, "disagree": 0}, "on_each_pair's_order": {"agree": 1, "disagree": 0}, "mean_difference": -28.0, "mean_absolute_difference_as_percent_of_the_mean_size": 20.3, "mean_absolute_difference_in_changes_between_members_as_percent_of_their_mean_size": 9.5}, "LDA against r²SCAN+rVV10": {"on_each_member's_sign": {"agree": 2, "disagree": 0}, "on_each_pair's_order": {"agree": 1, "disagree": 0}, "mean_difference": -88.0, "mean_absolute_difference_as_percent_of_the_mean_size": 63.8, "mean_absolute_difference_in_changes_between_members_as_percent_of_their_mean_size": 22.6}, "one-shot HSE06 against r²SCAN+rVV10": {"on_each_member's_sign": {"agree": 2, "disagree": 0}, "on_each_pair's_order": {"agree": 1, "disagree": 0}, "mean_difference": 10.2, "mean_absolute_difference_as_percent_of_the_mean_size": 28.4, "mean_absolute_difference_in_changes_between_members_as_percent_of_their_mean_size": 28.4}}}, {"quantity": "the energy of the change from the bare film, against free H2O at 0 K, in eV for each (H2O taken up)", "methods_and_checks": ["Single points, in VASP unless another code is named, on r²SCAN+rVV10 structures that the learned potential PET-MAD searched, at 0 K with static nuclei. One-shot HSE06 is HSE06's energy and levels on r²SCAN+rVV10's orbitals, without self-consistency. r²SCAN+rVV10's adsorption energies of water, with no vibrations, against 10 heats measured on oxides' powders: 39% off on average (our mark is 25%), and 10 are too large in size; the changes between them are 59% off (mark 50%), and 26 of 33 go the right way. This missed our marks. r²SCAN+rVV10's adsorption energies of water and ammonia, with no vibrations, against 6 from thermal desorption off single faces of TiO2 and MgO: 24% off on average (our mark is 25%), and 5 are too large in size; the changes between them are 40% off (mark 50%), and 6 of 6 go the right way. This met our marks. r²SCAN+rVV10's surface energies with water, against 7 measured on powders: 62% off on average (our mark is 25%), and 0 are too large in size; the changes between them are 92% off (mark 50%), and 13 of 17 go the right way. This missed our marks. A search with twice the effort, from another seed, found a lower form, by over 0.02 J/m², in 3 of 34 films with an ending or moved ions that keep their phase. The largest gain was 0.09 J/m², or 8% of their mean surface energy. The records give the forms so found, but a film with no such start may have missed as much."], "members": [{"member": "3 × (H2O taken up) on each face", "r²SCAN+rVV10": -2.084, "r²SCAN": -1.955, "PBEsol": -1.798, "LDA": -2.107, "one-shot HSE06": -1.792}, {"member": "6 × (H2O taken up) on each face", "r²SCAN+rVV10": -1.778, "r²SCAN": -1.624, "PBEsol": -1.565, "LDA": -1.955, "one-shot HSE06": -1.422}], "agreement": {"margin": 0.03, "all methods": {"on_each_member's_sign": {"agree": 2, "disagree": 0}, "on_each_pair's_order": {"agree": 1, "disagree": 0}}, "r²SCAN against r²SCAN+rVV10": {"on_each_member's_sign": {"agree": 2, "disagree": 0}, "on_each_pair's_order": {"agree": 1, "disagree": 0}, "mean_difference": 0.141, "mean_absolute_difference_as_percent_of_the_mean_size": 7.3, "mean_absolute_difference_in_changes_between_members_as_percent_of_their_mean_size": 8.2}, "PBEsol against r²SCAN+rVV10": {"on_each_member's_sign": {"agree": 2, "disagree": 0}, "on_each_pair's_order": {"agree": 1, "disagree": 0}, "mean_difference": 0.25, "mean_absolute_difference_as_percent_of_the_mean_size": 12.9, "mean_absolute_difference_in_changes_between_members_as_percent_of_their_mean_size": 23.9}, "LDA against r²SCAN+rVV10": {"on_each_member's_sign": {"agree": 2, "disagree": 0}, "on_each_pair's_order": {"agree": 1, "disagree": 0}, "mean_difference": -0.1, "mean_absolute_difference_as_percent_of_the_mean_size": 5.2, "mean_absolute_difference_in_changes_between_members_as_percent_of_their_mean_size": 50.3}, "one-shot HSE06 against r²SCAN+rVV10": {"on_each_member's_sign": {"agree": 2, "disagree": 0}, "on_each_pair's_order": {"agree": 1, "disagree": 0}, "mean_difference": 0.324, "mean_absolute_difference_as_percent_of_the_mean_size": 16.8, "mean_absolute_difference_in_changes_between_members_as_percent_of_their_mean_size": 20.9}}}]}